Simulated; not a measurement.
{"formula": "MnNi14As", "space_group": "P4/mmm", "property": "plasma frequency and Fermi velocity", "method": {"name": "r²SCAN", "program": "The DFT code and BoltzTraP2 26.3.1", "known_error": "In our tests on 28 metals, its plasma frequencies missed the measured ones by 13% in the median and were mostly too high, most of all in the magnets Fe and FeSn, at 1.7 and 2.6 times the measured."}, "notes": ["BoltzTraP2 interpolated the bands from 1869 irreducible k-points. The sums over the Fermi surface are at 300 K, without spin–orbit coupling. The plasma frequency is Drude's, unscreened. All electrons are taken to have one mean free path λ, which isn't calculated. Correlations that make electrons heavier are left out.", "These are the figures of the magnetic order that is given, and can change much with that order.", "The remaining notes are on the crystal's structure and ground state.", "r²SCAN can give a metal moments that are too large, or that the real one lacks, and can choose the wrong order."], "values": {"plasma_frequency_eV": 3.85, "rms_fermi_velocity_1e5_m_per_s": 2.29, "resistivity_times_mean_free_path_1e-16_ohm_m2": 10.9, "lowest_plasma_frequency_eV": 3.8, "highest_plasma_frequency_eV": 3.87, "resistivity_times_mean_free_path_along_best_axis_1e-16_ohm_m2": 10.6, "resistivity_times_mean_free_path_along_worst_axis_1e-16_ohm_m2": 11.5, "spin_polarisation_of_current_percent": 51}, "structure": {"cell": {"a": 4.974, "c": 7.026}, "sites": [["Mn", "1a", 0, 0, 0], ["Ni", "1b", 0, 0, 0.5], ["Ni", "1d", 0.5, 0.5, 0.5], ["Ni", "2e", 0, 0.5, 0.5], ["Ni", "2f", 0, 0.5, 0], ["Ni", "8r", 0.2504, 0.2504, 0.2557], ["As", "1c", 0.5, 0.5, 0]], "relaxed_in": "r²SCAN", "starting_structure": "a calculated one from the Alexandria database"}, "ground_state": {"method": "r²SCAN", "program": "dft", "energy_above_hull_meV_per_atom": 41, "magnetic_order": "ferromagnetic"}, "notes_on_the_results": {"notes": ["The plasma frequency is 3.87 eV in the ab plane and 3.80 along c, with a root mean square of 3.85.", "The resistivity times λ is 10.6 × 10⁻¹⁶ Ω m² in the ab plane and 11.5 along c, with a harmonic mean of 10.9.", "The mean plasma frequency is 3.35 eV for the majority spin and 1.90 eV for the minority spin, which add in squares. In these sums the two spins have 0.17 and 1.00 states per eV and atom, with root-mean-square velocities of 5.18 and 1.23 × 10⁵ m/s. With one relaxation time, the current's spin polarisation is 51%, in favour of the majority spin."]}, "run_times": {"this_property": ["r²SCAN single point with band energies, 23 runs (16 atoms, 1,210 k-points, spin-polarised): from 28 s (bands at 54 k-points) to 2.9 min (bands at 160 k-points) on 16 vCPUs, summing to 28 min.", "BoltzTraP2, band interpolation and Boltzmann transport, 5 runs (16 atoms, 25 bands): from 12 s (54 irreducible k-points) to 72 s (1,869 irreducible k-points) on 4 vCPUs (AMD EPYC), summing to 2.5 min.", "Together these used 7.7 vCPU-hours."]}}